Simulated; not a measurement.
{"formula": "Mg2CdSe3", "space_group": "Cc", "property": "point defect", "of": {"defect": "Co on Mg's site", "site": ["Mg", "4a", 0, 0.0828, 0]}, "method": {"name": "r²SCAN+rVV10 supercell at one k-point, searched from several starting structures in PBEsol, corrected for its size, and set against HSE06's band edges", "program": "VASP 6.6.1, with our DFT code for the band edges and the permittivity, and pydefect 0.10.1 for the correction", "known_error": "Twenty-nine levels of Ti to Cu, nearly all in tetrahedral semiconductors, were 0.2 eV from measured ones on average, but both in gaps of over 3.5 eV were 0.8 too high; formation energies were 0.5 eV off for Schottky and Frenkel pairs, nearly all in halides, and a like calculation of neutral oxygen vacancies was 0.8 eV off."}, "notes": ["Where Co has a partly filled d or f shell, its levels are less sure, since r²SCAN misplaces such a shell.", "The remaining notes are on the crystal's structure and ground state.", "The gap in r²SCAN+rVV10 is typically 20 to 30% too narrow, by our tests."], "caution": "Some of these results are doubtful; see the notes after them.", "structure": {"cell": {"a": 7.327, "b": 12.691, "c": 7.33, "beta": 109.48}, "sites": [["Mg", "4a", 0, 0.0828, 0], ["Mg", "4a", 0.0017, 0.2488, 0.5], ["Cd", "4a", 0.0019, 0.415, 0.001], ["Se", "4a", 0.3707, 0.0874, 0.1184], ["Se", "4a", 0.373, 0.2552, 0.6287], ["Se", "4a", 0.385, 0.4168, 0.129]], "relaxed_in": "r²SCAN+rVV10", "starting_structure": "a calculated one from the Alexandria database"}, "values": {"host_band_gap_eV": 2.88, "stable_charges": [1, 0, -1], "transition_levels": [{"charges": "+1/0", "above_valence_band_eV": 0.34, "below_conduction_band_eV": 2.54}, {"charges": "0/-1", "above_valence_band_eV": 2.8, "below_conduction_band_eV": 0.08}], "formation_energy_with_fermi_level_at_valence_band_top_eV": {"+2": 0.16, "+1": -0.11, "0": 0.23, "-1": 3.03}, "formation_energy_with_fermi_level_in_mid_gap_eV": 0.23, "growth_for_these_energies": {"favours_the_defect": "most", "chemical_potentials_from_elements_at_0_K_eV": {"Co": 0.0, "Mg": -2.34}, "in_equilibrium_with": ["the phases into which the crystal would decompose, in its place", "elemental Co", "solid MgSe from the Materials Project", "solid Co₃Se₄ from the Materials Project"]}, "unpaired_electrons": {"+1": 4, "0": 3, "-1": 2}, "capture_of_a_carrier": {"charge_before": 1, "captures": "electron", "zero_phonon_line_eV": 2.54, "relaxation_energy_eV": 0.27, "mean_phonon_energy_meV": 28, "huang_rhys_factor": 9.8, "classical_barrier_to_nonradiative_capture_eV": 4.69, "emission_peak_if_radiative_eV": 2.27, "emission_width_at_300_K_eV": 0.29}}, "ground_state": {"method": "r²SCAN+rVV10", "program": "our DFT code", "energy_above_hull_meV_per_atom": 17, "magnetic_order": "none"}, "notes_on_the_results": {"notes": ["Charges from +3 to −1 were calculated, in a supercell of 48 atoms whose images lie 11.2 Å apart. There, at one mean-value k-point, away from Γ, VASP relaxed 25 defect structures with PBEsol, and then, with r²SCAN+rVV10, the best at each charge that the defect held. A relaxation stops, often at its first step in the second functional, once it is predicted to gain under 4 meV more in the first or 8 meV in the second, and that gain is counted. One that runs out of steps may have up to 50 meV left. The size correction (after Kumagai and Oba) uses a static permittivity of 7.5. Of two sites it is on the one that is lowest at a charge of +1, by 0.01 eV in PBEsol. Its other charges were started only there, and on another site its levels may differ.", "Aligned by the mean electrostatic potential, HSE06's valence-band top lies 0.31 eV below r²SCAN+rVV10's, and its conduction-band bottom 0.13 eV above r²SCAN+rVV10's, whose gap is 2.44 eV with the supercell's settings. Unless it is said below, a deep level stays put while those edges move, so its depth changes by that edge's shift.", "At a charge of +1, with four unpaired electrons and 77% of the atoms' spin on one Co, it has 4 Se at 2.39 Å, where Mg had 4 Se at 2.56 Å. At a charge of 0, with three unpaired electrons and 91% of the atoms' spin on one Co, it has 4 Se at 2.44 Å, where Mg had 4 Se at 2.56 Å. At a charge of −1, with two unpaired electrons and 97% of the atoms' spin on one Co, it has 4 Se at 2.41 to 2.47 Å, where Mg had 4 Se at 2.56 Å.", "These energies put the crystal 17 meV per atom above its competing phases of other formulas, which is within the functional's error, so it is taken as level with them, which narrows the chemical potentials' range or fixes them.", "At a charge of +1 the defect can capture an electron from the conduction-band bottom, which frees 2.54 eV. The atoms then move, by 1.7 amu^½ Å in mass-weighted distance, and give 0.27 eV to phonons, so the emission peaks at 2.27 eV. Of that relaxation, 0.12 eV is the correction for the cell's size, mostly for the ions' polarisation beyond it. The motion and its forces are only those within the cell. By the forces that set off that motion, the phonons' mean energy is 28 meV, and so the Huang–Rhys factor is 9.8. That makes the band 0.21 eV wide at half its height in the cold, and 0.29 eV at 300 K. The two states' parabolas cross 4.7 eV up, which is the classical barrier to capture without light. Any error in HSE06's gap passes into these energies. Stiff modes rule the phonons' mean energy, so the Huang–Rhys factor is a lower bound. This isn't the light of a transition within Co's own d or f shells, which wasn't calculated. In our tests in GaN, this method's emission peaks were 0.15 to 0.9 eV too low.", "With the Fermi level at the valence-band top, the formation energy is 1.17 eV at a charge of +3. By these runs that charge is never stable, and in a larger cell the defect may not keep it.", "With the Fermi level less than 0.11 eV above the valence-band top its energy is below zero, so it would form until it had pushed the Fermi level back.", "The level (0/−1) lies inside r²SCAN's own conduction band, and would leave the gap if it moved with that edge to HSE06's. The level (0/−1) lies so near the conduction-band bottom that the charge −1 may not be stable. Only the nearest neighbours are listed, so longer bonds may be left out. HSE06 often makes so wide a gap too narrow, by a few tenths of an eV or, in the widest, by over 2 eV, so levels may lie further from one edge or both than is given, and one just inside the true gap may be missed. The edges' error also passes into the formation energies of charged states, and of those with a shallow or localised carrier."]}, "run_times": {"this_property": ["Our DFT code, r²SCAN single point, 2 runs (12 atoms): 19 s (36 k-points) and 56 s (5×5×5 k-mesh) on 4 vCPUs (Intel Xeon).", "Our DFT code, r²SCAN single point with band energies, 2 runs (12 atoms, 36 k-points): 28 s (bands at 13 k-points) and 73 s (bands at 78 k-points) on 4 vCPUs (Intel Xeon).", "Our DFT code, HSE06 single point with band energies (12 atoms, 36 k-points, bands at 1 k-point): 2.1 min on 16 vCPUs (AMD EPYC).", "Our DFT code, r²SCAN single point with band energies (12 atoms, 4×4×4 k-mesh, bands at 4 k-points): 20 s on 4 vCPUs (AMD EPYC).", "Our DFT code, r²SCAN DFPT Γ-point phonons, permittivity and Born charges with their ground state (12 atoms, 60 k-points, further k-points of its own for the field's response): 1.8 min on 16 vCPUs (AMD EPYC).", "pydefect, finite-size charge corrections, 30 runs: 1 to 3 s each on 4 vCPUs (AMD EPYC), summing to 64 s.", "Its runs, timed or not, include those on the perfect crystal, and any on an element, but not those behind its hull of competing phases."]}}